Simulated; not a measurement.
{"formula": "Sr10InRu4O20", "space_group": "I4/m", "property": "Mössbauer parameters", "of": {"nucleus": "99Ru"}, "method": {"name": "r²SCAN", "program": "dft", "known_error": "In our tests its isomer shifts missed 11 measured ones by 0.06 mm/s on average, of a range of 1.9."}, "notes": ["The parameters are for atoms at rest. Velocities are for the γ ray of 89.4 keV. The coupling is eQVzz, for the excited level's tabulated quadrupole moment Q of +231 mb (Stone, IAEA, INDC(NDS)-0833, 2021).", "The hyperfine field rests on the calculated magnetic order, leaves out its orbital and dipolar parts, which can be as large, and isn't given as a value. In our tests on two oxides, with parallel spins, it was 0.9 and 2.9 times the measured one.", "The isomer shift is against Ru metal, from the density at the nucleus by a straight line that is fitted to the measured shifts of 11 sites. Four of those are complex ions, which we calculated in salts of our own choice. We haven't compared this nucleus's calculated couplings with measured ones.", "Spin–orbit coupling is left out, which can move the gradients at and beside In. In our tests it moved some heavy elements' by next to nothing, and Bi's in Bi₂Se₃ by over half.", "The gradients are those of the magnetic state, whose order, uneven filling of the orbitals or slight distortion can give a site a gradient or an asymmetry that the structure's symmetry forbids.", "The gradient at Ru depends on how its open d shell is filled, which spin–orbit coupling, left out here, can change. In our tests on four salts of Fe with nearly degenerate d orbitals, the splittings were mostly 1.6 to 3 times too large.", "The remaining notes are on the crystal's structure and ground state.", "Without a U, r²SCAN can turn an insulating oxide or halide with moments into a metal.", "r²SCAN can give a metal moments that are too large, or that the real one lacks, and can choose the wrong order."], "caution": "The crystal's structure or ground state is in some doubt; see the notes after the results.", "values": {"sites": {"Ru": {"isomer_shift_mm_per_s": -0.19, "quadrupole_coupling_mm_per_s": 0.27, "Vzz_1e21_V_per_m2": 3.48, "asymmetry": 0.4, "Vzz_axis": "at right angles to c (towards a neighbouring O)", "contact_hyperfine_field_T": null}}}, "structure": {"cell": {"a": 8.831, "c": 12.624}, "sites": [["Sr", "4e", 0, 0, 0.3557], ["Sr", "16i", 0.1011, 0.2997, 0.1456], ["In", "2a", 0, 0, 0], ["Ru", "8h", 0.2, 0.595, 0], ["O", "4c", 0, 0.5, 0], ["O", "4e", 0, 0, 0.1676], ["O", "8h", 0.1022, 0.7867, 0], ["O", "8h", 0.3016, 0.3965, 0], ["O", "16i", 0.0963, 0.2985, 0.3391]], "relaxed_in": "r²SCAN", "starting_structure": "a guess, made by putting other elements into another crystal's structure, and relaxing or resizing it with learned potentials"}, "ground_state": {"method": "r²SCAN", "program": "dft", "energy_above_hull_meV_per_atom": 1, "magnetic_order": "ferromagnetic", "kind_of_order_is_decided_in_this_method": false}, "notes_on_the_results": {"notes": ["At Ru the calculation gives a contact hyperfine field of −39.0 T, counted as positive along the crystal's net spin moment.", "By Löwdin's projections, Ru's d orbitals hold 6.18 electrons, and dxy + dx²−y² − (dxz + dyz)/2 − dz² is +0.19, with z along the axis of Vzz. These counts move charge from anions to cations, so they compare only between sites with like neighbours, and to about 0.03 electron. A positive imbalance makes Vzz more positive, but uneven p orbitals, which aren't counted, often outweigh it.", "The remaining notes are on the crystal's structure and ground state.", "The magnetic order is undecided, since the lowest states are too close to rank with confidence.", "The ground state leaves out spin–orbit coupling, which is strong on Ru, and can change or remove the moments, and with them the order and any gap."]}, "run_times": {"this_property": ["r²SCAN single point with electric field gradients, 2 runs (35 atoms, spin-polarised): 34 s (5×5×5 k-mesh) and 2.0 min (200 k-points) on 16 vCPUs.", "r²SCAN single point (35 atoms, 200 k-points, spin-polarised): 2.2 min on 16 vCPUs (Intel Xeon).", "Together these used 77 vCPU-minutes."]}}